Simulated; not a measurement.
{"formula": "Ba2BiTaO6", "space_group": "C2/m", "property": "Raman spectrum", "method": {"name": "harmonic modes at Γ, from force constants, Born charges and Raman tensors by perturbation theory in r²SCAN, with Placzek's formula for a powder's areas at 532 nm and 300 K, off resonance", "program": "The DFT code, with our own scripts for the modes, their symmetries and their areas", "known_error": "In our tests on 40 insulators, half of 110 measured Raman lines were met within 1.4%, and nine in ten within 7%; the line of largest area was the one that is measured strongest in 8 of 10 crystals (whose spectra we took from memory), and no efficiency was set against a measured one."}, "notes": ["Strongest means of largest area. Widths aren't calculated, and a narrow line may stand taller.", "Only a few kinds of bond are examined in naming a mode's motion, so it may also stretch others.", "Wavevectors q are in the reciprocal axes of the conventional cell.", "The vibrations are calculated without spin–orbit coupling, which can shift them with such heavy atoms.", "The remaining notes are on the crystal's structure and ground state.", "With spin–orbit coupling a gap in r²SCAN is usually too narrow, so it needn't be nearer the real one than the gap without."], "caution": "Some of these results are doubtful; see the notes after them.", "values": {"lines_allowed_by_symmetry": 12, "strongest_line_cm-1": 183, "strongest_line_percent_of_area": 29, "strongest_line_efficiency_1e-9_per_cm_per_sr": 100, "total_efficiency_1e-9_per_cm_per_sr": 350, "lines": [{"frequency_cm-1": 56, "symmetry": "Bg", "area_percent_of_strongest": 54, "kinetic_energy_and_motion": "O 97%; turns TaO₆ groups"}, {"frequency_cm-1": 60, "symmetry": "Bg", "area_percent_of_strongest": 23, "kinetic_energy_and_motion": "O 86%; turns TaO₆ groups"}, {"frequency_cm-1": 100, "symmetry": "Ag", "area_percent_of_strongest": 12, "kinetic_energy_and_motion": "Ba 99%"}, {"frequency_cm-1": 103, "symmetry": "Bg", "area_percent_of_strongest": 27, "kinetic_energy_and_motion": "Ba 82%, O 18%"}, {"frequency_cm-1": 109, "symmetry": "Ag", "area_percent_of_strongest": 48, "kinetic_energy_and_motion": "Ba 97%"}, {"frequency_cm-1": 183, "symmetry": "Ag", "area_percent_of_strongest": 100, "kinetic_energy_and_motion": "O 97%; turns TaO₆ groups"}, {"frequency_cm-1": 355, "symmetry": "Bg", "area_percent_of_strongest": 7, "kinetic_energy_and_motion": "O 99%; bends TaO₆ groups"}, {"frequency_cm-1": 360, "symmetry": "Ag", "area_percent_of_strongest": 20, "kinetic_energy_and_motion": "O 100%; bends TaO₆ groups"}, {"frequency_cm-1": 377, "symmetry": "Ag", "area_percent_of_strongest": 14, "kinetic_energy_and_motion": "O 100%; bends TaO₆ groups"}, {"frequency_cm-1": 545, "symmetry": "Ag", "area_percent_of_strongest": 30, "kinetic_energy_and_motion": "O 100%; stretches Ta–O antisymmetrically"}, {"frequency_cm-1": 546, "symmetry": "Bg", "area_percent_of_strongest": 14, "kinetic_energy_and_motion": "O 100%; stretches Ta–O antisymmetrically"}, {"frequency_cm-1": 774, "symmetry": "Ag", "area_percent_of_strongest": "<1", "kinetic_energy_and_motion": "O 100%; stretches Ta–O symmetrically"}], "optical_modes_by_where_symmetry_allows_them": {"Raman": "7Ag + 5Bg", "infrared": "6Au + 9Bu"}, "mean_electronic_permittivity": 5.14}, "structure": {"cell": {"a": 10.462, "b": 6.046, "c": 6.11, "beta": 125.29}, "sites": [["Ba", "4i", 0.2488, 0, 0.7442], ["Bi", "2a", 0, 0, 0], ["Ta", "2d", 0, 0.5, 0.5], ["O", "4i", 0.2712, 0, 0.2073], ["O", "8j", 0.0347, 0.2678, 0.3073]], "relaxed_in": "r²SCAN", "starting_structure": "a calculated one from the Materials Project"}, "ground_state": {"method": "r²SCAN", "program": "dft", "energy_above_hull_meV_per_atom": 10, "magnetic_order": "none"}, "notes_on_the_results": {"notes": ["In the vibration at 183 cm⁻¹, with the largest move of an atom taken as 0.1 Å, the first-order changes of length include +0.02 to +0.03 Å for Bi–O (2.34 to 2.35 Å long) and −0.11 to +0.05 Å for Ba–O (2.70 to 3.23 Å long, and changing most at 2.70).", "For the three strongest lines, the sites with at least 15% of the kinetic energy are: O2 (54%) and O1 (43%) in the Ag line at 183 cm⁻¹; O2 (74%) and O1 (22%) in the Bg line at 56 cm⁻¹; Ba (97%) in the Ag line at 109 cm⁻¹. An element's sites are numbered in the structure's order.", "With a least direct gap of only 2.90 eV in r²SCAN, the Raman strengths are rough, and in our test a gap of 1.2 eV gave ZnO the wrong strongest line. They grow fast as a gap narrows, so any error in the gap shows in them, and a laser of 2.33 eV that is near the real gap, or above it, gives other strengths, by resonance.", "Its harmonic spectrum, by frozen waves, has a mode of 24i cm⁻¹ at q = (0, 2/5, 0), so the crystal may distort at 0 K, and all of this is for the undistorted structure.", "The remaining notes are on the crystal's structure and ground state.", "Without spin–orbit coupling, a wide gap in r²SCAN of an oxide of Bi is typically within about 10% of the measured edge of absorption."]}, "run_times": {"this_property": ["r²SCAN DFPT Γ-point phonons, permittivity and Born charges with their ground state (10 atoms, 105 k-points, further k-points of its own for the field's response): 30 s on 16 vCPUs (AMD EPYC).", "r²SCAN DFPT Γ-point phonons with their ground state (10 atoms, 7×7×7 k-mesh): 33 s on 16 vCPUs (AMD EPYC).", "r²SCAN DFPT Raman tensors and χ⁽²⁾ with their ground state (10 atoms, 4×4×4 k-mesh, 6×6×6 k-mesh for the density and further k-points of its own for the field's response): 1.8 min on 16 vCPUs (AMD EPYC).", "Together these used 45 vCPU-minutes."]}}